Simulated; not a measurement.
{"formula": "Mo2Se3S", "space_group": "P-6m2", "property": "Raman spectrum", "method": {"name": "harmonic modes at Γ, from force constants by displacements in r²SCAN+rVV10, and Born charges and Raman tensors by perturbation theory in r²SCAN, with Placzek's formula for a powder's areas at 532 nm and 300 K, off resonance", "program": "The DFT code, with our own scripts for the modes, their symmetries and their areas", "known_error": "In our tests on 40 insulators, half of 110 measured Raman lines were met within 1.4%, and nine in ten within 7%."}, "notes": ["Strongest means of largest area. Widths aren't calculated, and a narrow line may stand taller.", "Only a few kinds of bond are examined in naming a mode's motion, so it may also stretch others.", "Polar modes are given at their transverse frequencies, with only the Raman area that is scattered within about 15 cm⁻¹ of those. Their longitudinal and oblique waves scatter at other frequencies, and are left out of the lines, the total and the shares."], "caution": "Some of these results are doubtful; see the notes after them.", "structure": {"cell": {"a": 3.27, "c": 25.868}, "sites": [["Mo", "1a", 0, 0, 0], ["Mo", "1b", 0, 0, 0.5], ["Mo", "2h", "1/3", "2/3", 0.2456], ["Se", "2g", 0, 0, 0.1811], ["Se", "2g", 0, 0, 0.3102], ["Se", "2h", "1/3", "2/3", 0.4355], ["S", "2h", "1/3", "2/3", 0.059]], "relaxed_in": "r²SCAN+rVV10", "starting_structure": "a calculated one from the Alexandria database"}, "values": {"lines_allowed_by_symmetry": 16, "strongest_line_cm-1": null, "strongest_line_percent_of_area": null, "strongest_line_efficiency_1e-9_per_cm_per_sr": null, "total_efficiency_1e-9_per_cm_per_sr": null, "lines": [{"frequency_cm-1": 17, "symmetry": "E″", "area_percent_of_strongest": null, "kinetic_energy_and_motion": "Se 62%, Mo 38%"}, {"frequency_cm-1": 19, "symmetry": "E′", "area_percent_of_strongest": null, "kinetic_energy_and_motion": "Mo 46%, Se 40%"}, {"frequency_cm-1": 27, "symmetry": "E′", "area_percent_of_strongest": null, "kinetic_energy_and_motion": "Mo 48%, Se 33%, S 19%"}, {"frequency_cm-1": 31, "symmetry": "A1′", "area_percent_of_strongest": null, "kinetic_energy_and_motion": "Se 62%, Mo 38%"}, {"frequency_cm-1": 170, "symmetry": "E″", "area_percent_of_strongest": null, "kinetic_energy_and_motion": "Se 100%"}, {"frequency_cm-1": 170, "symmetry": "E′", "area_percent_of_strongest": null, "kinetic_energy_and_motion": "Se 100%"}, {"frequency_cm-1": 171, "symmetry": "E″", "area_percent_of_strongest": null, "kinetic_energy_and_motion": "Se 100%"}, {"frequency_cm-1": 245, "symmetry": "A1′", "area_percent_of_strongest": null, "kinetic_energy_and_motion": "Se 100%; stretches Mo–Se"}, {"frequency_cm-1": 248, "symmetry": "A1′", "area_percent_of_strongest": null, "kinetic_energy_and_motion": "Se 100%; stretches Mo–Se"}, {"frequency_cm-1": 274, "symmetry": "E″", "area_percent_of_strongest": null, "kinetic_energy_and_motion": "S 100%; stretches Mo–S"}, {"frequency_cm-1": 290, "symmetry": "E′", "area_percent_of_strongest": null, "kinetic_energy_and_motion": "Mo 62%, Se 38%; stretches Mo–Se"}, {"frequency_cm-1": 290, "symmetry": "E″", "area_percent_of_strongest": null, "kinetic_energy_and_motion": "Mo 62%, Se 38%; stretches Mo–Se"}, {"frequency_cm-1": 290, "symmetry": "E′", "area_percent_of_strongest": null, "kinetic_energy_and_motion": "Mo 62%, Se 38%; stretches Mo–Se"}, {"frequency_cm-1": 358, "symmetry": "A1′", "area_percent_of_strongest": null, "kinetic_energy_and_motion": "Mo 62%, Se 38%; stretches Mo–Se"}, {"frequency_cm-1": 365, "symmetry": "E′", "area_percent_of_strongest": null, "kinetic_energy_and_motion": "S 60%, Mo 40%; stretches Mo–S"}, {"frequency_cm-1": 407, "symmetry": "A1′", "area_percent_of_strongest": null, "kinetic_energy_and_motion": "S 100%; stretches Mo–S"}], "optical_modes_by_where_symmetry_allows_them": {"Raman": "5A1′ + 5E″", "infrared": "6A2″", "Raman and infrared": "6E′"}, "mean_electronic_permittivity": 12.7}, "ground_state": {"method": "r²SCAN+rVV10", "program": "dft", "energy_above_hull_meV_per_atom": 9, "magnetic_order": "none"}, "notes_on_the_results": {"notes": ["In r²SCAN+rVV10 the least direct gap is only 0.68 eV, under our limit of 0.7 eV, below which a response of third order depends strongly on the gap, and may not be converged. So the lines' areas are unsettled, and nothing that rests on them counts as a value.", "Its lines under 50 cm⁻¹ aren't counted among the strongest, in the shares or in the efficiencies. They lie close to the laser's own line, and their areas go nearly as the inverse square of an unsure frequency. As calculated, and in percent of the strongest line above 50 cm⁻¹, those areas are under 1 at 17, under 1 at 19, 14 at 27 and 1 at 31 cm⁻¹.", "By the unsettled areas, the line of largest area above 50 cm⁻¹, at 248 cm⁻¹ and of symmetry A1′, has an efficiency of 3250 × 10⁻⁹ per cm and steradian, and 56% of the area of all the transverse lines above 50 cm⁻¹. Together, they have 5770 × 10⁻⁹ per cm and steradian.", "In the vibration at 248 cm⁻¹, with the largest move of an atom taken as 0.1 Å, the first-order changes of length include +0.05 to +0.07 Å for Mo–Se (2.52 Å long).", "For the three strongest lines above 50 cm⁻¹ by the unsettled areas, the sites with at least 15% of the kinetic energy are: Se3 (48%), Se2 (26%) and Se1 (25%) in the A1′ line at 248 cm⁻¹; S (60%) and Mo1 (40%) in the E′ line at 365 cm⁻¹; S (100%) in the A1′ line at 407 cm⁻¹. An element's sites are numbered in the structure's order.", "With a least direct gap of only 0.68 eV in r²SCAN+rVV10, the Raman strengths are rough, and in our test a gap of 1.2 eV gave ZnO the wrong strongest line. They grow fast as a gap narrows, so any error in the gap shows in them, and a laser of 2.33 eV that is near the real gap, or above it, gives other strengths, by resonance.", "The lowest frequency is too near zero to tell whether the crystal would distort, since for such a vibration a real one under 20 cm⁻¹ can't be told from an imaginary one.", "In its harmonic spectrum, by frozen waves, a mode at Γ or on the zone's boundary is too soft, beside the calculation's noise, to be sure of its frequency or that it's real.", "The remaining notes are on the crystal's structure and ground state.", "The crystal's relaxation began in space group P3m1 with 12 atoms in the primitive cell, and ended within 0.03 Å of the higher symmetry of space group P-6m2.", "In r²SCAN+rVV10, a gap as narrow as this crystal's is often half the real one, or less."]}, "run_times": {"this_property": ["r²SCAN+rVV10 finite-difference Γ-point phonons with their ground state (12 atoms, 288 k-points): 3.1 min on 16 vCPUs (AMD EPYC).", "r²SCAN DFPT permittivity and Born charges with their ground state (12 atoms, 288 k-points, further k-points of its own for the field's response): 52 s on 16 vCPUs (AMD EPYC).", "r²SCAN DFPT Raman tensors and χ⁽²⁾ with their ground state (12 atoms, 49 k-points, 392-point k-mesh for the density and further k-points of its own for the field's response): 8.1 min on 16 vCPUs (AMD EPYC).", "Together these used 3.2 vCPU-hours."]}}